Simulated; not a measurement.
{"formula": "ZnSb", "space_group": "Pbca", "property": "point defect", "of": {"defect": "O on Sb's site"}, "method": {"name": "DD-RSH-CAM supercell at one k-point, with the atoms held where r²SCAN left them after a search in PBEsol, and corrected for its size", "program": "Our DFT code for the hybrid's energies, with VASP 6.6.1 for the search and the defect's orbitals, our DFT code for the band gap and the permittivities, and pydefect 0.10.1 for the correction", "known_error": "Seventeen donors' levels were 0.19 eV from measured ones on average, but the six deeper than 0.1 eV were 0.4 off and the worst 1.7. Those checks against measurement, and any on this hybrid's levels in the notes, took its energies from VASP, and weren't repeated with our DFT code's, which are used here."}, "notes": ["Charges from +1 to −3 were calculated, in a supercell of 48 atoms whose images lie 9.9 Å apart. There, at one mean-value k-point, away from Γ, VASP relaxed 22 defect structures with PBEsol, and then, with r²SCAN, the best at each charge that the defect held. A relaxation stops, often at its first step in the second functional, once it is predicted to gain under 4 meV more in the first or 8 meV in the second, and that gain is counted. One that runs out of steps may have up to 50 meV left. The size correction (after Kumagai and Oba) uses a static permittivity of 24 to 30 by axis.", "Only the nearest neighbours are listed, so longer bonds may be left out."], "caution": "Some of these results are doubtful; see the notes after them.", "values": {"host_band_gap_eV": 0.58, "stable_charges": [1, -3], "further_charges_may_be_stable": true, "transition_levels": [{"charges": "+1/-3", "above_valence_band_eV": 0.1, "below_conduction_band_eV": 0.48}]}, "structure": {"cell": {"a": 6.218, "b": 7.732, "c": 8.136}, "sites": [["Zn", "8c", 0.0366, 0.1041, 0.1267], ["Sb", "8c", 0.1416, 0.5832, 0.8913]], "relaxed_in": "r²SCAN", "starting_structure": "a measured one from the Crystallography Open Database"}, "ground_state": {"method": "r²SCAN", "program": "our DFT code", "energy_above_hull_meV_per_atom": 1, "magnetic_order": "none"}, "notes_on_the_results": {"notes": ["VASP then ran DD-RSH-CAM on four of the defect's structures and on the perfect cell, with the atoms held. Those are the states that were stable in r²SCAN or might become so, and the hybrid hasn't tested any other charge. The valence-band top is the perfect cell's highest level, moved by r²SCAN's step from its k-point to the true top, and the gap of 0.6 eV is DD-RSH-CAM's by our DFT code. These values leave out spin–orbit coupling, which narrows the ground state's gap by 0.02 eV. DD-RSH-CAM's share of exact exchange falls from 100% at short range to 5% at long range, which is the inverse of the crystal's electronic permittivity, and is half way between at 0.4 Å. Our DFT code then ran each of VASP's DD-RSH-CAM supercells again, with its own PAW files, starting from VASP's spins, and sought no other spin. The hybrid's energies and forces, the potentials for its size corrections and the perfect cell's levels are all our DFT code's. VASP's runs give only the shapes and heights of the defect's orbitals, which decide whether a state counts, and the atoms' shares of the spin.", "As the Fermi level rises through the gap, the defect's charge goes from +1 to −3. (+1/−3) lies 0.10 eV above the valence-band top and 0.48 eV below the conduction-band bottom. It takes more than one electron at once (negative U), and there the charge 0 lies 0.15 eV higher by a hydrogen-like estimate, −1 lies 0.05 eV higher and −2 lies 0.07 eV higher by a hydrogen-like estimate.", "Counting from the valence-band top, the study from r²SCAN's energies, in HSE06's gap of 0.6 eV, has (0/−1) shallow, under 0.01 eV from the valence-band top by a hydrogen-like model; (−1/−2) shallow, about 0.016 eV from the valence-band top by a hydrogen-like model; (−2/−3) shallow, about 0.036 eV from the valence-band top by a hydrogen-like model.", "At a charge of +1, it has 2 Zn at 2.01 Å and 1 Sb at 2.06 Å, where Sb had 4 Zn at 2.66 to 2.85 Å and 1 Sb at 2.81 Å (of which 2 Zn are now 3.98 to 4.56 Å away), and lies 0.9 Å off the site, and one Zn atom has moved 1.0 Å away from the defect's site. At a charge of −3, it has 3 Zn at 1.89 Å, where Sb had 4 Zn at 2.66 to 2.85 Å and 1 Sb at 2.81 Å (of which 1 Zn is now 3.79 Å away and 1 Sb is now 3.49 Å away), and lies 1.3 Å off the site, and one Zn atom has moved 2.8 Å towards the defect's site.", "In DD-RSH-CAM some of the charge is in a band at a charge of −2, so that state is left out.", "These further numbers aren't settled. A state at a charge of −2 isn't counted, since some of the charge is in a band. If it is counted, then by DD-RSH-CAM's own states, at +1, −1, −2 and −3, (+1/−2) lies 0.10 eV above the valence-band top, and (−2/−3) lies 0.12 eV above the valence-band top. The energy of so spread a hole depends on the cell. At its one k-point, the perfect crystal's highest filled level lies 0.23 eV below the valence-band top, and the hole gains up to 0.09 eV by exchange with itself.", "A charge of 0 or −2 came out stable in r²SCAN, and here its energy is only an estimate, so the level that skips it may be false.", "The level (+1/−3) lies so near the valence-band top that the charge +1 may not be stable.", "Another form of this crystal is 2 meV per atom lower, so this one may be unstable to a distortion that this supercell can't hold.", "The remaining notes are on the crystal's structure and ground state.", "In r²SCAN, a gap as narrow as this crystal's is often half the real one, or less."]}, "run_times": {"this_property": ["Our DFT code, r²SCAN DFPT permittivity and Born charges with their ground state (16 atoms, 96 k-points, 8×8×8 k-mesh for the density and further k-points of its own for the field's response): 5.6 min on 16 vCPUs (AMD EPYC).", "Our DFT code, RPA@r²SCAN dielectric matrix at one q-point with its ground state (16 atoms, 2 k-points, 1,632 empty bands, 150 eV screening cutoff): 76 s on 16 vCPUs (Intel Xeon).", "Our DFT code, DD-RSH-CAM single point (16 atoms, 54 k-points): 4.2 min on 16 vCPUs (AMD EPYC).", "Our DFT code, DD-RSH-CAM's screened stand-in single point with band energies (16 atoms, 54 k-points, bands at 8 k-points): 8.5 min on 16 vCPUs (AMD EPYC).", "Our DFT code, r²SCAN single point (16 atoms, 24 k-points): 13 s on 4 vCPUs (AMD EPYC).", "Our DFT code, HSE06 single point with band energies (16 atoms, 54 k-points, bands at 8 k-points): 8.9 min on 16 vCPUs (AMD EPYC).", "Our DFT code, r²SCAN single point with band energies (16 atoms, 54 k-points, bands at 4 k-points): 18 s on 4 vCPUs (AMD EPYC).", "Our DFT code, r²SCAN DFPT Γ-point phonons, permittivity and Born charges with their ground state (16 atoms, 96 k-points, 8×8×8 k-mesh for the density and further k-points of its own for the field's response): 6.2 min on 16 vCPUs (AMD EPYC).", "pydefect, finite-size charge corrections, 31 runs: 1 to 3 s each on 4 vCPUs, summing to 62 s.", "Our DFT code, DD-RSH-CAM single point of a supercell, 5 runs (48 atoms, 1 k-point): from 7.4 min to 16 min (spin-polarised) on 4 vCPUs (Intel Xeon), summing to 48 min.", "Its runs, timed or not, include those on the perfect crystal, and the semilocal search for the defect's structures."]}}